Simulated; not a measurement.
{"formula": "RbLi4Ag3Cl12", "space_group": "Im-3", "property": "Bader charges", "method": {"name": "r²SCAN, with Bader's analysis of the density", "program": "our DFT code", "known_error": "In our tests on over 100 crystals, our DFT code's and VASP's mean charges of an element differed by 0.01 e in the median, and by about 0.3 e at most, in perchlorates, where our DFT code's match a calculation with all the electrons."}, "notes": ["A Bader charge is not an oxidation state: in a salt it's usually smaller, and in an alloy it also counts how the atoms share the space.", "Our own script averages the atoms' charges, and gives any maximum of the density on a bond between two like atoms of a non-metal or metalloid to those atoms.", "Electrons between the atoms, as in an electride, count as an atom's unless the density has a maximum there.", "The remaining notes are on the crystal's structure and ground state.", "Without a U, r²SCAN can turn an insulating oxide or halide with moments into a metal.", "r²SCAN can give a metal moments that are too large, or that the real one lacks, and can choose the wrong order."], "caution": "The crystal's structure or ground state is in some doubt; see the notes after the results.", "values": {"mean_charges_e": {"Rb": 0.87, "Li": 0.92, "Ag": 0.89, "Cl": -0.6}, "mean_basin_volumes_Å3": {"Rb": 25.4, "Li": 3.7, "Ag": 18.2, "Cl": 28.2}}, "structure": {"cell": {"a": 9.529}, "sites": [["Rb", "2a", 0, 0, 0], ["Li", "8c", 0.25, 0.25, 0.25], ["Ag", "6b", 0, 0.5, 0.5], ["Cl", "24g", 0, 0.1756, 0.317]], "relaxed_in": "r²SCAN", "starting_structure": "a calculated one from the Alexandria database"}, "ground_state": {"method": "r²SCAN", "program": "our DFT code", "energy_above_hull_meV_per_atom": 24, "magnetic_order": "ferromagnetic", "kind_of_order_is_decided_in_this_method": false}, "notes_on_the_results": {"notes": ["The remaining notes are on the crystal's structure and ground state.", "The magnetic order is undecided, since the lowest states are too close to rank with confidence.", "The ground state's Fermi level lies less than 0.1 eV above a gap of about 0.9 eV, with 2 electrons between them for every 20 atoms, and less than 0.1 eV below a gap of about 0.4 eV, with 1 hole between them for every 20 atoms."]}, "run_times": {"this_property": ["Our DFT code, r²SCAN single point with Bader charges (20 atoms, 6×6×6 k-mesh, spin-polarised): 24 s on 16 vCPUs (Intel Xeon)."]}}